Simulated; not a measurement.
{"formula": "In2TeO6", "space_group": "P321", "property": "infrared spectrum", "method": {"name": "r²SCAN, from the harmonic vibrations at Γ and the Born charges", "program": "dft", "known_error": "In our tests of r²SCAN on 200 measured infrared and Raman lines of 41 crystals, half of the frequencies were within 1.6% and nine in ten within 7%, soft ones worst, but no intensity was compared with a measurement."}, "notes": ["By symmetry, the optical modes are 12A1, seen in Raman spectra alone; 14A2, seen in infrared spectra alone; and 26E, seen in both Raman and infrared spectra.", "Only a few kinds of bond are examined in naming a mode's motion, so it may also stretch others.", "The lines are at their harmonic, transverse frequencies. Stability away from Γ wasn't calculated. Intensities are areas, averaged over directions and for a mole of the formula as it's written. A relative one has the largest as 100, and is null where symmetry forbids the line. Brackets give the direction of the field that is absorbed. Only the main shares of the kinetic energy are given.", "The values leave out spin–orbit coupling.", "The remaining notes are on the crystal's structure and ground state.", "The gap of an oxide of Zn, Cd, In or tetravalent Sn in r²SCAN is often half the real one."], "values": {"infrared_active_lines": 40, "strongest_line_cm-1": 457, "its_intensity_km_per_mol": 904, "total_intensity_km_per_mol": 6151, "highest_polar_longitudinal_frequency_cm-1": 757, "lines": [{"frequency_cm-1": 101, "symmetry": "E (⊥ c)", "relative_intensity": 0, "raman_active": true, "kinetic_energy": "In 64%, Te 22%"}, {"frequency_cm-1": 102, "symmetry": "A2 (∥ c)", "relative_intensity": 0, "raman_active": false, "kinetic_energy": "Te 51%, In 30%, O 19%"}, {"frequency_cm-1": 112, "symmetry": "E (⊥ c)", "relative_intensity": 3, "raman_active": true, "kinetic_energy": "In 67%, Te 23%"}, {"frequency_cm-1": 114, "symmetry": "A1", "relative_intensity": null, "raman_active": true, "kinetic_energy": "Te 41%, In 30%, O 29%"}, {"frequency_cm-1": 115, "symmetry": "A2 (∥ c)", "relative_intensity": 0, "raman_active": false, "kinetic_energy": "In 84%"}, {"frequency_cm-1": 124, "symmetry": "A1", "relative_intensity": null, "raman_active": true, "kinetic_energy": "In 61%, O 26%"}, {"frequency_cm-1": 132, "symmetry": "A2 (∥ c)", "relative_intensity": 9, "raman_active": false, "kinetic_energy": "O 44%, In 37%, Te 19%"}, {"frequency_cm-1": 142, "symmetry": "E (⊥ c)", "relative_intensity": 3, "raman_active": true, "kinetic_energy": "In 86%"}, {"frequency_cm-1": 148, "symmetry": "E (⊥ c)", "relative_intensity": 0, "raman_active": true, "kinetic_energy": "In 79%"}, {"frequency_cm-1": 150, "symmetry": "A2 (∥ c)", "relative_intensity": 12, "raman_active": false, "kinetic_energy": "In 55%, O 40%"}, {"frequency_cm-1": 174, "symmetry": "E (⊥ c)", "relative_intensity": 1, "raman_active": true, "kinetic_energy": "In 66%, O 23%"}, {"frequency_cm-1": 181, "symmetry": "E (⊥ c)", "relative_intensity": 7, "raman_active": true, "kinetic_energy": "O 53%, In 42%"}, {"frequency_cm-1": 199, "symmetry": "E (⊥ c)", "relative_intensity": 17, "raman_active": true, "kinetic_energy": "O 57%, In 27%, Te 16%"}, {"frequency_cm-1": 212, "symmetry": "A2 (∥ c)", "relative_intensity": 4, "raman_active": false, "kinetic_energy": "In 87%"}, {"frequency_cm-1": 213, "symmetry": "E (⊥ c)", "relative_intensity": 18, "raman_active": true, "kinetic_energy": "O 62%, In 23%"}, {"frequency_cm-1": 213, "symmetry": "A1", "relative_intensity": null, "raman_active": true, "kinetic_energy": "In 85%"}, {"frequency_cm-1": 252, "symmetry": "E (⊥ c)", "relative_intensity": 3, "raman_active": true, "kinetic_energy": "O 53%, In 26%, Te 21%"}, {"frequency_cm-1": 265, "symmetry": "E (⊥ c)", "relative_intensity": 4, "raman_active": true, "kinetic_energy": "O 41%, In 30%, Te 29%"}, {"frequency_cm-1": 266, "symmetry": "A1", "relative_intensity": null, "raman_active": true, "kinetic_energy": "O 64%, Te 27%"}, {"frequency_cm-1": 277, "symmetry": "E (⊥ c)", "relative_intensity": 15, "raman_active": true, "kinetic_energy": "O 61%, In 21%, Te 18%"}, {"frequency_cm-1": 306, "symmetry": "A2 (∥ c)", "relative_intensity": 3, "raman_active": false, "kinetic_energy": "O 56%, Te 25%, In 18%"}, {"frequency_cm-1": 309, "symmetry": "E (⊥ c)", "relative_intensity": 11, "raman_active": true, "kinetic_energy": "O 81%, Te 17%"}, {"frequency_cm-1": 309, "symmetry": "A2 (∥ c)", "relative_intensity": 10, "raman_active": false, "kinetic_energy": "O 47%, Te 38%, In 15%"}, {"frequency_cm-1": 312, "symmetry": "E (⊥ c)", "relative_intensity": 21, "raman_active": true, "kinetic_energy": "O 81%, Te 17%"}, {"frequency_cm-1": 320, "symmetry": "A1", "relative_intensity": null, "raman_active": true, "kinetic_energy": "O 94%"}, {"frequency_cm-1": 334, "symmetry": "A2 (∥ c)", "relative_intensity": 1, "raman_active": false, "kinetic_energy": "O 92%"}, {"frequency_cm-1": 352, "symmetry": "E (⊥ c)", "relative_intensity": 10, "raman_active": true, "kinetic_energy": "O 94%"}, {"frequency_cm-1": 372, "symmetry": "A1", "relative_intensity": null, "raman_active": true, "kinetic_energy": "O 98%"}, {"frequency_cm-1": 423, "symmetry": "A2 (∥ c)", "relative_intensity": 0, "raman_active": false, "kinetic_energy": "O 91%"}, {"frequency_cm-1": 425, "symmetry": "A1", "relative_intensity": null, "raman_active": true, "kinetic_energy": "O 89%"}, {"frequency_cm-1": 449, "symmetry": "E (⊥ c)", "relative_intensity": 28, "raman_active": true, "kinetic_energy": "O 95%"}, {"frequency_cm-1": 457, "symmetry": "E (⊥ c)", "relative_intensity": 100, "raman_active": true, "kinetic_energy": "O 91%"}, {"frequency_cm-1": 461, "symmetry": "A2 (∥ c)", "relative_intensity": 69, "raman_active": false, "kinetic_energy": "O 92%"}, {"frequency_cm-1": 472, "symmetry": "E (⊥ c)", "relative_intensity": 6, "raman_active": true, "kinetic_energy": "O 94%"}, {"frequency_cm-1": 501, "symmetry": "E (⊥ c)", "relative_intensity": 67, "raman_active": true, "kinetic_energy": "O 91%"}, {"frequency_cm-1": 531, "symmetry": "E (⊥ c)", "relative_intensity": 32, "raman_active": true, "kinetic_energy": "O 91%"}, {"frequency_cm-1": 536, "symmetry": "A2 (∥ c)", "relative_intensity": 4, "raman_active": false, "kinetic_energy": "O 95%"}, {"frequency_cm-1": 544, "symmetry": "A1", "relative_intensity": null, "raman_active": true, "kinetic_energy": "O 98%"}, {"frequency_cm-1": 564, "symmetry": "E (⊥ c)", "relative_intensity": 58, "raman_active": true, "kinetic_energy": "O 91%"}, {"frequency_cm-1": 576, "symmetry": "A1", "relative_intensity": null, "raman_active": true, "kinetic_energy": "O 99%"}, {"frequency_cm-1": 602, "symmetry": "E (⊥ c)", "relative_intensity": 11, "raman_active": true, "kinetic_energy": "O 99%", "motion": "stretches Te–O"}, {"frequency_cm-1": 617, "symmetry": "A1", "relative_intensity": null, "raman_active": true, "kinetic_energy": "O 91%", "motion": "stretches Te–O"}, {"frequency_cm-1": 620, "symmetry": "A2 (∥ c)", "relative_intensity": 72, "raman_active": false, "kinetic_energy": "O 90%", "motion": "stretches Te–O"}, {"frequency_cm-1": 638, "symmetry": "E (⊥ c)", "relative_intensity": 0, "raman_active": true, "kinetic_energy": "O 98%", "motion": "stretches Te–O"}, {"frequency_cm-1": 653, "symmetry": "E (⊥ c)", "relative_intensity": 40, "raman_active": true, "kinetic_energy": "O 97%", "motion": "stretches Te–O"}, {"frequency_cm-1": 656, "symmetry": "A2 (∥ c)", "relative_intensity": 21, "raman_active": false, "kinetic_energy": "O 90%", "motion": "stretches Te–O"}, {"frequency_cm-1": 677, "symmetry": "E (⊥ c)", "relative_intensity": 2, "raman_active": true, "kinetic_energy": "O 94%", "motion": "stretches Te–O"}, {"frequency_cm-1": 705, "symmetry": "E (⊥ c)", "relative_intensity": 3, "raman_active": true, "kinetic_energy": "O 91%", "motion": "stretches Te–O"}, {"frequency_cm-1": 720, "symmetry": "A2 (∥ c)", "relative_intensity": 2, "raman_active": false, "kinetic_energy": "O 98%", "motion": "stretches Te–O"}, {"frequency_cm-1": 721, "symmetry": "A1", "relative_intensity": null, "raman_active": true, "kinetic_energy": "O 100%", "motion": "stretches Te–O"}, {"frequency_cm-1": 739, "symmetry": "E (⊥ c)", "relative_intensity": 13, "raman_active": true, "kinetic_energy": "O 94%", "motion": "stretches Te–O"}, {"frequency_cm-1": 769, "symmetry": "A1", "relative_intensity": null, "raman_active": true, "kinetic_energy": "O 99%", "motion": "stretches Te–O"}]}, "structure": {"cell": {"a": 8.923, "c": 4.845}, "sites": [["In", "3e", 0.3698, 0, 0], ["In", "3f", 0.7065, 0, 0.5], ["Te", "1a", 0, 0, 0], ["Te", "2d", "1/3", "2/3", 0.4913], ["O", "6g", 0.0864, 0.2059, 0.2194], ["O", "6g", 0.1285, 0.5887, 0.2677], ["O", "6g", 0.2206, 0.46, 0.7148]], "relaxed_in": "r²SCAN", "starting_structure": "a calculated one from the Materials Project"}, "ground_state": {"method": "r²SCAN", "program": "dft", "energy_above_hull_meV_per_atom": 0, "magnetic_order": "none"}, "notes_on_the_results": {"notes": ["The Born charges, as means over directions and each element's atoms, are 3.56 for In, 5.06 for Te and −2.03 for O. A line's dipole needn't follow from the mean Born charges, since their principal values run from −2.77 to −1.25 for O.", "The remaining notes are on the crystal's structure and ground state.", "An estimate puts this formula's other structure higher. It rests on a stored DFT result in the DFT code's r²SCAN+rVV10, shifted by a fit to the scale of the DFT code's r²SCAN. Only the shift depends on a structure that a learned potential relaxed."]}, "run_times": {"this_property": ["r²SCAN DFPT Γ-point phonons, permittivity and Born charges with their ground state (27 atoms, 45 k-points, further k-points of its own for the field's response): 2.2 min on 16 vCPUs (AMD EPYC)."]}}